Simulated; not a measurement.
{"formula": "Pb2LuAl3O8", "space_group": "Pn-3m", "property": "electric field gradients and quadrupole couplings", "method": {"name": "r²SCAN", "program": "dft", "known_error": "In our tests on 74 crystals, 83 quadrupole couplings of various elements lay typically 10% from the measured ones, and within 25% four times in five, though small ones can be far off."}, "notes": ["The gradients are for atoms at rest. Vzz is the tensor's principal value of largest size. A coupling is the size of eQVzz/h, for the isotope's tabulated quadrupole moment Q (Stone, IAEA, INDC(NDS)-0833, 2021). A site's number counts its element's sites in the structure's order.", "Spin–orbit coupling is left out, which can move the gradients at and beside Pb and Lu. In our tests it moved some heavy elements' by next to nothing, and Bi's in Bi₂Se₃ by over half.", "We haven't compared a gradient at Pb with measurement, so the known error doesn't cover it.", "The remaining notes are on the crystal's structure and ground state.", "The gap in r²SCAN is typically 20 to 30% too narrow, by our tests.", "With spin–orbit coupling a gap in r²SCAN is usually too narrow, so it needn't be nearer the real one than the gap without."], "caution": "The crystal's structure or ground state is in some doubt; see the notes after the results.", "values": {"sites": {"Pb": {"Vzz_1e21_V_per_m2": -38.3, "asymmetry": 0.0}, "Lu": {"Vzz_1e21_V_per_m2": -27.2, "asymmetry": 0.0, "isotope": "175Lu", "quadrupole_coupling_size_MHz": 2296, "highest_NQR_line_MHz": 492}, "Al": {"Vzz_1e21_V_per_m2": -2.05, "asymmetry": 0.73, "Vzz_axis": "along ⟨110⟩", "isotope": "27Al", "quadrupole_coupling_size_MHz": 7.28, "highest_NQR_line_MHz": 2.01}, "O1": {"Vzz_1e21_V_per_m2": -2.96, "asymmetry": 0.0, "isotope": "17O", "quadrupole_coupling_size_MHz": 1.83, "highest_NQR_line_MHz": 0.55}, "O2": {"Vzz_1e21_V_per_m2": -1.46, "asymmetry": 0.2, "isotope": "17O", "quadrupole_coupling_size_MHz": 0.904, "highest_NQR_line_MHz": 0.269}}}, "structure": {"origin_choice": 2, "cell": {"a": 9.404}, "sites": [["Pb", "8e", 0.3845, 0.3845, 0.3845], ["Lu", "4b", 0, 0, 0], ["Al", "12f", 0.5, 0.25, 0.75], ["O", "8e", 0.1363, 0.1363, 0.1363], ["O", "24k", 0.0901, 0.0901, 0.7654]], "relaxed_in": "r²SCAN", "starting_structure": "a measured one from the Crystallography Open Database"}, "ground_state": {"method": "r²SCAN", "program": "dft", "energy_above_hull_meV_per_atom": 54, "magnetic_order": "none"}, "notes_on_the_results": {"notes": ["By Löwdin's projections, Al's p orbital along the axis of Vzz holds 0.44 electrons, and the two across it 0.40 each on average. These counts move charge from anions to cations, so they compare only between sites with like neighbours, and to about 0.03 electron. In our tests an imbalance of under 0.2 electron followed the gradient poorly.", "The remaining notes are on the crystal's structure and ground state.", "The ground state's band edges weren't searched for again with spin–orbit coupling, so its gap with that may be too wide."]}, "run_times": {"this_property": ["r²SCAN single point with electric field gradients (56 atoms, 54 k-points): 20 s on 16 vCPUs (AMD EPYC).", "r²SCAN single point (56 atoms, 54 k-points): 23 s on 16 vCPUs (AMD EPYC).", "Together these used 11 vCPU-minutes."]}}